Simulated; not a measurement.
{"formula": "Cs2U2W2O13", "space_group": "P-1", "property": "spin–orbit splittings at the band edges", "method": {"name": "r²SCAN with spin–orbit coupling", "program": "dft", "known_error": "In our tests on 11 semiconductors with no atom heavier than tellurium, r²SCAN's split-off energies were typically 5% under the measured ones (in Carrier and Wei, arXiv:cond-mat/0403409), while its gaps are usually too narrow, and its spin splittings have had only one test against measurement (Sakano et al., arXiv:1205.3005)."}, "notes": ["The bands, and so the gap, were made self-consistent with spin–orbit coupling, with no atom moved.", "The crystal has an inversion, which with time reversal keeps every level twofold, so no band's spins are split.", "Coordinates of k are in the reciprocal axes of the conventional cell.", "The remaining notes are on the crystal's structure and ground state.", "Where empty 5f levels set the gap, that in r²SCAN can be far narrower than a hybrid functional's, and we haven't tested it against measurement.", "With spin–orbit coupling a gap in r²SCAN is usually too narrow, so it needn't be nearer the real one than the gap without."], "caution": "The crystal's structure or ground state is in some doubt; see the notes after the results.", "values": {"r²SCAN_gap_without_the_coupling_eV": 2.48, "r²SCAN_gap_with_the_coupling_eV": 2.08, "valence_top_at": "zone-boundary point k = (0, 0.5, −0.5)", "conduction_bottom_at": "zone-boundary point k = (0.5, 0, 0)", "valence_spin_splitting_meV": 0, "valence_spin_splitting_coefficient_α_eV_Å": 0, "conduction_spin_splitting_meV": 0, "conduction_spin_splitting_coefficient_α_eV_Å": 0}, "structure": {"cell": {"a": 7.773, "b": 9.614, "c": 10.308, "alpha": 90.79, "beta": 94.33, "gamma": 109}, "sites": [["Cs", "2i", 0.0831, 0.377, 0.3187], ["Cs", "2i", 0.0922, 0.876, 0.1433], ["U", "2i", 0.4904, 0.6864, 0.9281], ["U", "2i", 0.502, 0.8142, 0.5741], ["W", "2i", 0.355, 0.4009, 0.7042], ["W", "2i", 0.3643, 0.0309, 0.7856], ["O", "2i", 0.1322, 0.3972, 0.666], ["O", "2i", 0.1503, 0.9229, 0.8286], ["O", "2i", 0.246, 0.62, 0.9277], ["O", "2i", 0.2605, 0.7399, 0.5303], ["O", "2i", 0.2563, 0.1161, 0.3814], ["O", "2i", 0.2641, 0.2411, 0.0727], ["O", "2i", 0.2859, 0.1951, 0.7454], ["O", "2i", 0.4456, 0.0438, 0.6143], ["O", "2i", 0.4674, 0.8731, 0.7915], ["O", "2i", 0.4609, 0.4324, 0.8807], ["O", "2i", 0.4612, 0.3629, 0.5655], ["O", "2i", 0.4724, 0.6097, 0.7048], ["O", "2i", 0.4858, 0.8668, 0.0791]], "relaxed_in": "r²SCAN", "starting_structure": "a measured one from the Crystallography Open Database"}, "ground_state": {"method": "r²SCAN", "program": "dft", "energy_above_hull_meV_per_atom": 0, "magnetic_order": "none"}, "notes_on_the_results": {"notes": ["Without the coupling, neither edge is a threefold level that lies clear of the other bands, so no split-off energy is given.", "The remaining notes are on the crystal's structure and ground state.", "The ground state's band edges weren't searched for again with spin–orbit coupling, so its gap with that may be too wide."]}, "run_times": {"this_property": ["r²SCAN+SOC single point with band energies (38 atoms, 18 k-points, with a search for the band edges over many further k-points): 51 s on 16 vCPUs (AMD EPYC)."]}}